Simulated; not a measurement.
{"formula": "BaGa(BO3)F2", "space_group": "P6_3/m", "property": "point defect", "of": {"defect": "Si on Ga's site"}, "method": {"name": "HSE06 supercell at one k-point, with the atoms held where r²SCAN left them after a search in PBEsol, and corrected for its size", "program": "VASP 6.6.1, with our DFT code for the band gap and the permittivities, and pydefect 0.10.1 for the correction", "known_error": "Twenty donors' levels were 0.13 eV from measured ones on average, but the eight deeper than 0.1 eV were 0.3 off and the worst 1.2."}, "notes": ["Charges from +1 to −1 were calculated, in a supercell of 64 atoms whose images lie 9.6 Å apart. There, at one mean-value k-point, away from Γ, VASP relaxed nine defect structures with PBEsol, and then, with r²SCAN, the best at each charge that the defect held. A relaxation stops, often at its first step in the second functional, once it is predicted to gain under 4 meV more in the first or 8 meV in the second, and that gain is counted. One that runs out of steps may have up to 50 meV left. The size correction (after Kumagai and Oba) uses a static permittivity of 9.4 to 10.1 by axis.", "Only the nearest neighbours are listed, so longer bonds may be left out.", "The remaining notes are on the crystal's structure and ground state.", "The gap in r²SCAN is typically 20 to 30% too narrow, by our tests."], "caution": "Some of these results are doubtful; see the notes after them.", "structure": {"cell": {"a": 4.894, "c": 9.579}, "sites": [["Ba", "2b", 0, 0, 0], ["Ga", "2c", "1/3", "2/3", 0.25], ["B", "2d", "2/3", "1/3", 0.25], ["O", "6h", 0.3753, 0.0652, 0.25], ["F", "4f", "1/3", "2/3", 0.0457]], "relaxed_in": "r²SCAN", "starting_structure": "a measured one from the Crystallography Open Database"}, "values": {"host_band_gap_eV": 7.21, "stable_charges": null, "transition_levels": [{"charges": "+1/-1", "above_valence_band_eV": null, "below_conduction_band_eV": null}]}, "ground_state": {"method": "r²SCAN", "program": "our DFT code", "energy_above_hull_meV_per_atom": 0, "magnetic_order": "none"}, "notes_on_the_results": {"notes": ["VASP then ran HSE06 on three of the defect's structures and on the perfect cell, with the atoms held. Those are the states that were stable in r²SCAN or might become so, and the hybrid hasn't tested any other charge. The valence-band top is the perfect cell's highest level, moved by r²SCAN's step from its k-point to the true top, and the gap of 7.2 eV is HSE06's by our DFT code.", "As the Fermi level rises through the gap, the defect's charge seems to go from +1 to −1. (+1/−1) isn't settled: at a charge of 0, the study in r²SCAN, with self-interaction taken out, traps its electron, and the hybrid binds it less than that study does, and by under 0.6 eV if at all, on a structure from that study. Whatever that state's energy, the charges +1 and −1 cross 6.32 eV above the valence-band top and 0.89 eV below the conduction-band bottom, so the donor level is at least that deep. The charge of −1 may not be stable at all, since the state at a charge of 0 may lie lower.", "Counting from the valence-band top, the study from r²SCAN's energies, in the same gap, has (+1/0) at 6.16 eV; (0/−1) unsettled at 6.35 eV. That study's energy at a charge of 0 isn't plain r²SCAN's, whose self-interaction tends to spread a carrier. The trapped electron's energy is taken from its orbital, as calculated in the same structure without that carrier.", "At a charge of +1, it has 3 O at 1.67 Å and 2 F at 1.74 Å, where Ga had 3 O at 1.86 Å and 2 F at 1.96 Å. At a charge of −1, it has 3 O at 1.65 to 1.69 Å and 2 F at 1.75 Å, where Ga had 3 O at 1.86 Å and 2 F at 1.96 Å, and one O atom has moved 0.9 Å off its site.", "With self-interaction taken out, the study in r²SCAN traps an electron 1.05 eV from the conduction-band bottom, at a charge of 0. Methods can differ by half an eV or more on such a carrier, even on one structure.", "These further numbers aren't settled. A state at a charge of 0 isn't counted, since a carrier is bound less than in r²SCAN with its self-interaction taken out. If it is counted, then by HSE06's own states, at +1, 0 and −1, the metastable (+1/0) lies 0.17 eV below the conduction-band bottom.", "HSE06 often makes so wide a gap too narrow, by a few tenths of an eV or, in the widest, by over 2 eV, so levels may lie further from one edge or both than is given, and one just inside the true gap may be missed."]}, "run_times": {"this_property": ["Our DFT code, r²SCAN single point (16 atoms, 75 k-points): 12 s on 4 vCPUs (AMD EPYC).", "Our DFT code, HSE06 single point with band energies (16 atoms, 32 k-points, bands at 1 k-point): 29 s on 16 vCPUs (AMD EPYC).", "Our DFT code, r²SCAN single point with band energies (16 atoms, 108 k-points, bands at 4 k-points): 19 s on 4 vCPUs (Intel Xeon).", "Our DFT code, r²SCAN DFPT Γ-point phonons, permittivity and Born charges with their ground state (16 atoms, 75 k-points, further k-points of its own for the field's response): 20 s on 16 vCPUs (AMD EPYC).", "pydefect, finite-size charge corrections, 17 runs: 2 to 3 s each on 4 vCPUs, summing to 37 s.", "Its runs, timed or not, include those on the perfect crystal, and the semilocal search for the defect's structures."]}}